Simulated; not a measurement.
{"material": "amorphous Ga₀.₉Sc₀.₁O₁.₅ on GaN", "family": "amorphous insulators on GaN and silicon carbide", "design": {"channel": "GaN", "host": "Ga", "guest": "Sc", "share": 0.1, "nitrogen": 0}, "what": "one periodic stack of amorphous Ga₀.₉Sc₀.₁O₁.₅ and GaN(0001), with two interfaces", "formula": "Ga165Sc5H18N120O84", "method": "Quenched from the melt with the learned potential PET-MAD, and partly relaxed in r²SCAN with the channel's inner planes held. The barriers use this stack's line-up, HSE06 edges for the channel, and dielectric-dependent PBE0 edges for the vibrating glass. The channel is two mirrored halves, whose backs are capped with hydrogen and face each other across a gap.", "check_against_measurements": {"summary": "Barriers for holes were compared with 18 photoemission values from three groups, mostly of simple oxides on GaN. A change of insulator within one group's values was 0.63 eV off, against 1.03 eV for predicting no change, but among the metal oxides alone it was hardly better than predicting no change. Barriers for electrons failed the same check (1.6 eV off, no better than no change), and oxynitrides, the interface's own dipole and the other properties are unchecked.", "properties": {"barrier for holes": {"bar": "missed, with an error in a change of 0.63 eV, where 0.5 was allowed and predicting no change gives 1.03", "least_change_taken_as_resolved": "0.65 eV"}}, "failed": {"barrier for electrons": "an error in a change of 1.63 eV, against a bar of 0.50 and 1.60 for predicting no change"}}, "known_limit": "Against 12 measured cases on GaN and SiC, ten of this method's conduction edges were within about 0.8 eV, as often high as low. MgO's was about 3 eV too low, and that of an oxide of Al and Ti 1.5 eV too high. So a change in the barrier for electrons between insulators was no better than predicting none.", "caveats": ["By our own rule, a cell is partly crystallised if its cations' strongest Bragg peak is over half a perfect crystal's. Glassy ones have 0.15 to 0.4 of it, and some lie between.", "The hybrid's gaps of these glasses can miss those of real films by about 2 eV either way. Silica's is 9.9 eV against a measured 8.9 (Afanas'ev and Stesmans, 2000), and MgO's barriers on GaN are 2.3 eV for holes and 0.1 for electrons, against a measured 1.2 and 2.8 (Supardan and colleagues, 2019)."], "against_photoemission": "This very pair wasn't compared. In the check's Ga₂O₃ on GaN, the insulator's conduction edge over the channel's valence edge is 0.38 eV below one group's measured value, and the barrier for holes is within 0.1 eV of one group's measured value. This design may miss by another amount.", "quench_ps": 14.4, "partly_crystallised": false, "strongest_bragg_peak_of_the_cations": 0.203, "barriers_ev": {"electrons": 0.673, "holes": 1.039}, "r2scan_gap_at_one_k_point_ev": 2.252, "largest_force_left_ev_angstrom": 0.09, "structure_from_learned_potential": {"lattice_angstrom": [[9.567, 5.524, 0.0], [-9.567, 5.524, 0.0], [0.0, 0.0, 46.188]], "sites_fractional": [["Ga", 0.9977, 0.5008, 0.6064], ["Ga", 0.1709, 0.8358, 0.6085], ["Ga", 0.0095, 0.0073, 0.6105], ["Ga", 0.1742, 0.337, 0.6099], ["Ga", 0.3364, 0.6739, 0.6087], ["Ga", 0.3369, 0.1693, 0.6075], ["Ga", 0.5056, 0.5068, 0.6065], ["Ga", 0.6707, 0.8381, 0.607], ["Ga", 0.5082, 0.006, 0.6058], ["Ga", 0.67, 0.3404, 0.6037], ["Ga", 0.8394, 0.6729, 0.6061], ["Ga", 0.8386, 0.1704, 0.6063], ["N", 0.168, 0.668, 0.5944], ["N", 0.3374, 0.0012, 0.5939], ["N", 0.1719, 0.1718, 0.5939], ["N", 0.3364, 0.5061, 0.595], ["N", 0.5037, 0.837, 0.5931], ["N", 0.4992, 0.3374, 0.5926], ["N", 0.6718, 0.6733, 0.593], ["N", 0.84, 0.0032, 0.5947], ["N", 0.6744, 0.1733, 0.5922], ["N", 0.8366, 0.5058, 0.5913], ["N", 0.0076, 0.8416, 0.5943], ["N", 0.0066, 0.3366, 0.5945], ["Ga", 0.1672, 0.6672, 0.5517], ["Ga", 0.3334, 0.9999, 0.5515], ["Ga", 0.167, 0.1673, 0.5519], ["Ga", 0.333, 0.5004, 0.552], ["Ga", 0.5002, 0.8333, 0.5511], ["Ga", 0.4989, 0.3335, 0.5507], ["Ga", 0.6673, 0.6675, 0.551], ["Ga", 0.8349, 0.0001, 0.5518], ["Ga", 0.6678, 0.1673, 0.5504], ["Ga", 0.8341, 0.5011, 0.5501], ["Ga", 0.0015, 0.8353, 0.5518], ["Ga", 0.0016, 0.3339, 0.5517], ["N", 0.0, 0.5, 0.5374], ["N", 0.1667, 0.8333, 0.5374], ["N", 0.0, 0.0, 0.5374], ["N", 0.1667, 0.3333, 0.5374], ["N", 0.3333, 0.6667, 0.5374], ["N", 0.3333, 0.1667, 0.5374], ["N", 0.5, 0.5, 0.5374], ["N", 0.6667, 0.8333, 0.5374], ["N", 0.5, 0.0, 0.5374], ["N", 0.6667, 0.3333, 0.5374], ["N", 0.8333, 0.6667, 0.5374], ["N", 0.8333, 0.1667, 0.5374], ["Ga", 0.0, 0.5, 0.495], ["Ga", 0.1667, 0.8333, 0.495], ["Ga", 0.0, 0.0, 0.495], ["Ga", 0.1667, 0.3333, 0.495], ["Ga", 0.3333, 0.6667, 0.495], ["Ga", 0.3333, 0.1667, 0.495], ["Ga", 0.5, 0.5, 0.495], ["Ga", 0.6667, 0.8333, 0.495], ["Ga", 0.5, 0.0, 0.495], ["Ga", 0.6667, 0.3333, 0.495], ["Ga", 0.8333, 0.6667, 0.495], ["Ga", 0.8333, 0.1667, 0.495], ["N", 0.1667, 0.6667, 0.4811], ["N", 0.3333, 1.0, 0.4811], ["N", 0.1667, 0.1667, 0.4811], ["N", 0.3333, 0.5, 0.4811], ["N", 0.5, 0.8333, 0.4811], ["N", 0.5, 0.3333, 0.4811], ["N", 0.6667, 0.6667, 0.4811], ["N", 0.8333, 1.0, 0.4811], ["N", 0.6667, 0.1667, 0.4811], ["N", 0.8333, 0.5, 0.4811], ["N", 0.0, 0.8333, 0.4811], ["N", 1.0, 0.3333, 0.4811], ["Ga", 0.1667, 0.6667, 0.4388], ["Ga", 0.3333, 1.0, 0.4388], ["Ga", 0.1667, 0.1667, 0.4388], ["Ga", 0.3333, 0.5, 0.4388], ["Ga", 0.5, 0.8333, 0.4388], ["Ga", 0.5, 0.3333, 0.4388], ["Ga", 0.6667, 0.6667, 0.4388], ["Ga", 0.8333, 1.0, 0.4388], ["Ga", 0.6667, 0.1667, 0.4388], ["Ga", 0.8333, 0.5, 0.4388], ["Ga", 0.0, 0.8333, 0.4388], ["Ga", 1.0, 0.3333, 0.4388], ["N", 0.0, 0.5, 0.4249], ["N", 0.1667, 0.8333, 0.4249], ["N", 0.0, 0.0, 0.4249], ["N", 0.1667, 0.3333, 0.4249], ["N", 0.3333, 0.6667, 0.4249], ["N", 0.3333, 0.1667, 0.4249], ["N", 0.5, 0.5, 0.4249], ["N", 0.6667, 0.8333, 0.4249], ["N", 0.5, 0.0, 0.4249], ["N", 0.6667, 0.3333, 0.4249], ["N", 0.8333, 0.6667, 0.4249], ["N", 0.8333, 0.1667, 0.4249], ["Ga", 0.0, 0.5, 0.3825], ["Ga", 0.1667, 0.8333, 0.3825], ["Ga", 0.0, 0.0, 0.3825], ["Ga", 0.1667, 0.3333, 0.3825], ["Ga", 0.3333, 0.6667, 0.3825], ["Ga", 0.3333, 0.1667, 0.3825], ["Ga", 0.5, 0.5, 0.3825], ["Ga", 0.6667, 0.8333, 0.3825], ["Ga", 0.5, 0.0, 0.3825], ["Ga", 0.6667, 0.3333, 0.3825], ["Ga", 0.8333, 0.6667, 0.3825], ["Ga", 0.8333, 0.1667, 0.3825], ["N", 0.1667, 0.6667, 0.3687], ["N", 0.3333, 1.0, 0.3687], ["N", 0.1667, 0.1667, 0.3687], ["N", 0.3333, 0.5, 0.3687], ["N", 0.5, 0.8333, 0.3687], ["N", 0.5, 0.3333, 0.3687], ["N", 0.6667, 0.6667, 0.3687], ["N", 0.8333, 1.0, 0.3687], ["N", 0.6667, 0.1667, 0.3687], ["N", 0.8333, 0.5, 0.3687], ["N", 0.0, 0.8333, 0.3687], ["N", 1.0, 0.3333, 0.3687], ["H", 0.3333, 1.0, 0.3466], ["H", 0.1667, 0.1667, 0.3466], ["H", 0.3333, 0.5, 0.3466], ["H", 0.5, 0.8333, 0.3466], ["H", 0.6667, 0.6667, 0.3466], ["H", 0.6667, 0.1667, 0.3466], ["H", 0.8333, 0.5, 0.3466], ["H", 0.0, 0.8333, 0.3466], ["H", 1.0, 0.3333, 0.3466], ["Ga", 0.001, 0.4915, 0.9977], ["Ga", 0.1619, 0.8265, 0.0018], ["Ga", 0.9913, 0.9858, 0.001], ["Ga", 0.1602, 0.3213, 0.0006], ["Ga", 0.3345, 0.6601, 0.001], ["Ga", 0.3285, 0.1616, 0.0015], ["Ga", 0.4954, 0.493, 0.9983], ["Ga", 0.6622, 0.827, 0.0008], ["Ga", 0.491, 0.9904, 0.0002], ["Ga", 0.6608, 0.3239, 0.0003], ["Ga", 0.8288, 0.6527, 0.998], ["Ga", 0.8276, 0.1601, 0.0011], ["N", 0.1645, 0.6592, 0.0133], ["N", 0.328, 0.9947, 0.0147], ["N", 0.158, 0.1537, 0.0147], ["N", 0.329, 0.4889, 0.0139], ["N", 0.4978, 0.829, 0.0147], ["N", 0.4976, 0.3294, 0.0138], ["N", 0.6645, 0.6587, 0.0125], ["N", 0.8291, 0.9939, 0.0141], ["N", 0.6595, 0.1579, 0.0139], ["N", 0.8322, 0.4899, 0.0125], ["N", 0.9908, 0.8197, 0.0141], ["N", 0.9952, 0.3263, 0.0142], ["Ga", 0.1662, 0.665, 0.0559], ["Ga", 0.3331, 0.9997, 0.0566], ["Ga", 0.1655, 0.1651, 0.0565], ["Ga", 0.3332, 0.4982, 0.056], ["Ga", 0.4999, 0.8332, 0.0565], ["Ga", 0.5, 0.3336, 0.0561], ["Ga", 0.6667, 0.6652, 0.0555], ["Ga", 0.833, 0.9995, 0.0564], ["Ga", 0.6657, 0.1657, 0.0562], ["Ga", 0.8339, 0.499, 0.0554], ["Ga", 0.9984, 0.8313, 0.0563], ["Ga", 0.9996, 0.3331, 0.0561], ["N", 0.0, 0.5, 0.0701], ["N", 0.1667, 0.8333, 0.0701], ["N", 0.0, 0.0, 0.0701], ["N", 0.1667, 0.3333, 0.0701], ["N", 0.3333, 0.6667, 0.0701], ["N", 0.3333, 0.1667, 0.0701], ["N", 0.5, 0.5, 0.0701], ["N", 0.6667, 0.8333, 0.0701], ["N", 0.5, 0.0, 0.0701], ["N", 0.6667, 0.3333, 0.0701], ["N", 0.8333, 0.6667, 0.0701], ["N", 0.8333, 0.1667, 0.0701], ["Ga", 0.0, 0.5, 0.1125], ["Ga", 0.1667, 0.8333, 0.1125], ["Ga", 0.0, 0.0, 0.1125], ["Ga", 0.1667, 0.3333, 0.1125], ["Ga", 0.3333, 0.6667, 0.1125], ["Ga", 0.3333, 0.1667, 0.1125], ["Ga", 0.5, 0.5, 0.1125], ["Ga", 0.6667, 0.8333, 0.1125], ["Ga", 0.5, 0.0, 0.1125], ["Ga", 0.6667, 0.3333, 0.1125], ["Ga", 0.8333, 0.6667, 0.1125], ["Ga", 0.8333, 0.1667, 0.1125], ["N", 0.1667, 0.6667, 0.1263], ["N", 0.3333, 1.0, 0.1263], ["N", 0.1667, 0.1667, 0.1263], ["N", 0.3333, 0.5, 0.1263], ["N", 0.5, 0.8333, 0.1263], ["N", 0.5, 0.3333, 0.1263], ["N", 0.6667, 0.6667, 0.1263], ["N", 0.8333, 1.0, 0.1263], ["N", 0.6667, 0.1667, 0.1263], ["N", 0.8333, 0.5, 0.1263], ["N", 0.0, 0.8333, 0.1263], ["N", 1.0, 0.3333, 0.1263], ["Ga", 0.1667, 0.6667, 0.1687], ["Ga", 0.3333, 1.0, 0.1687], ["Ga", 0.1667, 0.1667, 0.1687], ["Ga", 0.3333, 0.5, 0.1687], ["Ga", 0.5, 0.8333, 0.1687], ["Ga", 0.5, 0.3333, 0.1687], ["Ga", 0.6667, 0.6667, 0.1687], ["Ga", 0.8333, 1.0, 0.1687], ["Ga", 0.6667, 0.1667, 0.1687], ["Ga", 0.8333, 0.5, 0.1687], ["Ga", 0.0, 0.8333, 0.1687], ["Ga", 1.0, 0.3333, 0.1687], ["N", 0.0, 0.5, 0.1825], ["N", 0.1667, 0.8333, 0.1825], ["N", 0.0, 0.0, 0.1825], ["N", 0.1667, 0.3333, 0.1825], ["N", 0.3333, 0.6667, 0.1825], ["N", 0.3333, 0.1667, 0.1825], ["N", 0.5, 0.5, 0.1825], ["N", 0.6667, 0.8333, 0.1825], ["N", 0.5, 0.0, 0.1825], ["N", 0.6667, 0.3333, 0.1825], ["N", 0.8333, 0.6667, 0.1825], ["N", 0.8333, 0.1667, 0.1825], ["Ga", 0.0, 0.5, 0.2249], ["Ga", 0.1667, 0.8333, 0.2249], ["Ga", 0.0, 0.0, 0.2249], ["Ga", 0.1667, 0.3333, 0.2249], ["Ga", 0.3333, 0.6667, 0.2249], ["Ga", 0.3333, 0.1667, 0.2249], ["Ga", 0.5, 0.5, 0.2249], ["Ga", 0.6667, 0.8333, 0.2249], ["Ga", 0.5, 0.0, 0.2249], ["Ga", 0.6667, 0.3333, 0.2249], ["Ga", 0.8333, 0.6667, 0.2249], ["Ga", 0.8333, 0.1667, 0.2249], ["N", 0.1667, 0.6667, 0.2388], ["N", 0.3333, 1.0, 0.2388], ["N", 0.1667, 0.1667, 0.2388], ["N", 0.3333, 0.5, 0.2388], ["N", 0.5, 0.8333, 0.2388], ["N", 0.5, 0.3333, 0.2388], ["N", 0.6667, 0.6667, 0.2388], ["N", 0.8333, 1.0, 0.2388], ["N", 0.6667, 0.1667, 0.2388], ["N", 0.8333, 0.5, 0.2388], ["N", 0.0, 0.8333, 0.2388], ["N", 1.0, 0.3333, 0.2388], ["H", 0.3333, 1.0, 0.2609], ["H", 0.1667, 0.1667, 0.2609], ["H", 0.3333, 0.5, 0.2609], ["H", 0.5, 0.8333, 0.2609], ["H", 0.6667, 0.6667, 0.2609], ["H", 0.6667, 0.1667, 0.2609], ["H", 0.8333, 0.5, 0.2609], ["H", 0.0, 0.8333, 0.2609], ["H", 1.0, 0.3333, 0.2609], ["O", 0.661, 0.9313, 0.8115], ["O", 0.3779, 0.0026, 0.6881], ["O", 0.7133, 0.3308, 0.8548], ["O", 0.6671, 0.8284, 0.9608], ["Ga", 0.4874, 0.8593, 0.8313], ["Ga", 0.0891, 0.8167, 0.8119], ["Ga", 0.8072, 0.986, 0.9402], ["O", 0.8082, 0.4769, 0.7992], ["Ga", 0.8656, 0.7273, 0.711], ["Ga", 0.1788, 0.0196, 0.6728], ["Ga", 0.8502, 0.5126, 0.8375], ["O", 0.9872, 0.4487, 0.7494], ["Ga", 0.4854, 0.9977, 0.7227], ["Ga", 0.435, 0.6772, 0.7283], ["Ga", 0.3997, 0.9731, 0.7809], ["O", 0.4943, 0.9971, 0.8523], ["O", 0.8495, 0.893, 0.8659], ["Ga", 0.2788, 0.1178, 0.8882], ["O", 0.6462, 0.3141, 0.9595], ["O", 0.2437, 0.1711, 0.6985], ["Ga", 0.0006, 0.0228, 0.8441], ["O", 0.2092, 0.3739, 0.7135], ["O", 0.4474, 0.5809, 0.6966], ["Ga", 0.5123, 0.6895, 0.665], ["Ga", 0.1122, 0.4826, 0.7162], ["Ga", 0.9817, 0.295, 0.9392], ["Sc", 0.6681, 0.2766, 0.7776], ["O", 0.5094, 0.1483, 0.8015], ["O", 0.1237, 0.2803, 0.962], ["O", 0.7937, 0.1146, 0.8612], ["Ga", 0.9917, 0.0412, 0.7806], ["O", 0.1051, 0.4047, 0.9085], ["O", 0.8095, 0.3185, 0.915], ["Ga", 0.1364, 0.136, 0.9409], ["O", 0.1538, 0.8345, 0.9622], ["O", 0.9734, 0.0938, 0.704], ["Ga", 0.1469, 0.5009, 0.841], ["O", 0.1595, 0.993, 0.9209], ["O", 0.2687, 0.9594, 0.8087], ["O", 0.2995, 0.9112, 0.746], ["Ga", 0.0223, 0.2029, 0.6708], ["Ga", 0.7959, 0.1105, 0.8208], ["O", 0.7218, 0.5648, 0.859], ["O", 0.5534, 0.9794, 0.7598], ["Ga", 0.8038, 0.9615, 0.719], ["Ga", 0.8469, 0.3358, 0.6684], ["O", 0.1102, 0.0324, 0.7518], ["Ga", 0.5944, 0.3806, 0.8718], ["O", 0.2574, 0.6035, 0.7437], ["O", 0.8101, 0.1491, 0.9605], ["O", 0.019, 0.4736, 0.9575], ["O", 0.3447, 0.1551, 0.6474], ["O", 0.9712, 0.1245, 0.921], ["Ga", 0.7746, 0.4603, 0.9353], ["O", 0.6865, 0.0196, 0.704], ["O", 0.7296, 0.4429, 0.7482], ["O", 0.9497, 0.7297, 0.7453], ["O", 0.8305, 0.5609, 0.6925], ["O", 0.6569, 0.3468, 0.643], ["Ga", 0.6797, 0.5085, 0.6634], ["Ga", 0.9099, 0.5622, 0.7645], ["Ga", 0.402, 0.0796, 0.8372], ["O", 0.04, 0.0392, 0.65], ["Ga", 0.185, 0.3192, 0.8875], ["O", 0.3613, 0.7049, 0.6486], ["O", 0.6806, 0.2444, 0.6881], ["O", 0.9604, 0.4923, 0.6457], ["O", 0.4692, 0.9918, 0.9605], ["O", 0.4392, 0.122, 0.9161], ["O", 0.0699, 0.2269, 0.7641], ["O", 0.8409, 0.6646, 0.6455], ["O", 0.6776, 0.998, 0.9135], ["Ga", 0.0043, 0.3367, 0.7776], ["O", 0.614, 0.4212, 0.9116], ["O", 0.2528, 0.6792, 0.8578], ["Ga", 0.385, 0.6377, 0.8744], ["O", 0.5091, 0.4974, 0.9574], ["O", 0.2314, 0.966, 0.8642], ["O", 0.3787, 0.791, 0.7984], ["O", 0.2945, 0.2743, 0.9124], ["O", 0.5383, 0.3793, 0.69], ["Ga", 0.0002, 0.657, 0.6677], ["Sc", 0.3432, 0.3725, 0.6831], ["Ga", 0.6344, 0.8789, 0.7728], ["O", 0.6923, 0.7559, 0.909], ["Ga", 0.6381, 0.3393, 0.7171], ["O", 0.7496, 0.7896, 0.7035], ["O", 0.1433, 0.4796, 0.8016], ["O", 0.9533, 0.7246, 0.903], ["Ga", 0.5078, 0.1714, 0.6654], ["O", 0.1639, 0.8216, 0.6493], ["O", 0.5434, 0.1809, 0.7389], ["Ga", 0.8287, 0.2863, 0.8755], ["O", 0.5475, 0.7773, 0.8595], ["O", 0.4375, 0.8162, 0.704], ["O", 0.006, 0.6955, 0.8431], ["Sc", 0.6192, 0.1284, 0.933], ["O", 0.0634, 0.861, 0.6977], ["O", 0.8204, 0.9649, 0.7594], ["Ga", 0.3076, 0.9512, 0.9367], ["O", 0.1338, 0.6441, 0.6927], ["Ga", 0.1315, 0.1883, 0.7284], ["Ga", 0.5425, 0.668, 0.938], ["Sc", 0.2187, 0.5988, 0.933], ["O", 0.9841, 0.3398, 0.6906], ["O", 0.8443, 0.1685, 0.6483], ["O", 0.1845, 0.3326, 0.6502], ["Ga", 0.458, 0.3192, 0.9375], ["O", 0.3636, 0.6568, 0.9625], ["O", 0.9685, 0.1255, 0.8164], ["O", 0.4239, 0.2359, 0.8603], ["O", 0.5536, 0.7093, 0.7572], ["O", 0.8505, 0.6334, 0.9568], ["Ga", 0.6756, 0.0121, 0.6653], ["O", 0.6585, 0.8495, 0.648], ["O", 0.5471, 0.0401, 0.645], ["Sc", 0.1447, 0.7745, 0.8776], ["O", 0.0012, 0.9215, 0.8107], ["O", 0.9686, 0.4295, 0.8536], ["O", 0.1344, 0.1505, 0.8689], ["Ga", 0.7041, 0.9221, 0.88], ["O", 0.0846, 0.691, 0.7846], ["O", 0.3919, 0.6047, 0.9121], ["O", 0.5275, 0.5361, 0.6469], ["O", 0.3178, 0.1834, 0.9622], ["O", 0.8222, 0.2358, 0.7921], ["O", 0.2475, 0.78, 0.9151], ["Ga", 0.0004, 0.8131, 0.9397], ["Ga", 0.2258, 0.6478, 0.7799], ["Ga", 0.2998, 0.7983, 0.6774], ["O", 0.274, 0.4549, 0.8586], ["Ga", 0.8007, 0.719, 0.8834], ["Ga", 0.1292, 0.8878, 0.737], ["O", 0.9671, 0.953, 0.96]]}, "structure_after_r2scan": {"lattice_angstrom": [[9.567, 5.524, 0.0], [-9.567, 5.524, 0.0], [0.0, 0.0, 46.188]], "sites_fractional": [["Ga", 0.9985, 0.5028, 0.606], ["Ga", 0.1676, 0.8353, 0.6082], ["Ga", 0.0139, 0.0062, 0.6108], ["Ga", 0.1694, 0.3369, 0.6102], ["Ga", 0.3354, 0.6761, 0.6083], ["Ga", 0.3372, 0.1751, 0.6082], ["Ga", 0.5039, 0.5089, 0.6061], ["Ga", 0.6721, 0.8414, 0.6068], ["Ga", 0.5061, 0.0066, 0.6059], ["Ga", 0.6717, 0.3436, 0.6042], ["Ga", 0.8383, 0.6741, 0.6054], ["Ga", 0.8387, 0.1734, 0.6072], ["N", 0.1684, 0.6694, 0.5937], ["N", 0.3359, 0.0045, 0.5948], ["N", 0.1726, 0.1751, 0.594], ["N", 0.334, 0.5065, 0.595], ["N", 0.504, 0.8393, 0.593], ["N", 0.5022, 0.3412, 0.5928], ["N", 0.6705, 0.6752, 0.5928], ["N", 0.8429, 0.0068, 0.5954], ["N", 0.6729, 0.1745, 0.5928], ["N", 0.8368, 0.5073, 0.5911], ["N", 0.0062, 0.8401, 0.5933], ["N", 0.005, 0.3378, 0.5941], ["Ga", 0.1671, 0.6672, 0.5515], ["Ga", 0.333, 0.0005, 0.5519], ["Ga", 0.1671, 0.1677, 0.5521], ["Ga", 0.3323, 0.5003, 0.5521], ["Ga", 0.5002, 0.8336, 0.5511], ["Ga", 0.4994, 0.3339, 0.5509], ["Ga", 0.6673, 0.6678, 0.5509], ["Ga", 0.8357, 0.001, 0.5522], ["Ga", 0.6678, 0.1675, 0.5508], ["Ga", 0.834, 0.5012, 0.55], ["Ga", 0.0013, 0.835, 0.5515], ["Ga", 0.0013, 0.3338, 0.5516], ["N", 0.0, 0.5, 0.5374], ["N", 0.1667, 0.8333, 0.5374], ["N", 0.0, 0.0, 0.5374], ["N", 0.1667, 0.3333, 0.5374], ["N", 0.3333, 0.6667, 0.5374], ["N", 0.3333, 0.1667, 0.5374], ["N", 0.5, 0.5, 0.5374], ["N", 0.6667, 0.8333, 0.5374], ["N", 0.5, 0.0, 0.5374], ["N", 0.6667, 0.3333, 0.5374], ["N", 0.8333, 0.6667, 0.5374], ["N", 0.8333, 0.1667, 0.5374], ["Ga", 0.0, 0.5, 0.495], ["Ga", 0.1667, 0.8333, 0.495], ["Ga", 0.0, 0.0, 0.495], ["Ga", 0.1667, 0.3333, 0.495], ["Ga", 0.3333, 0.6667, 0.495], ["Ga", 0.3333, 0.1667, 0.495], ["Ga", 0.5, 0.5, 0.495], ["Ga", 0.6667, 0.8333, 0.495], ["Ga", 0.5, 0.0, 0.495], ["Ga", 0.6667, 0.3333, 0.495], ["Ga", 0.8333, 0.6667, 0.495], ["Ga", 0.8333, 0.1667, 0.495], ["N", 0.1667, 0.6667, 0.4811], ["N", 0.3333, 1.0, 0.4811], ["N", 0.1667, 0.1667, 0.4811], ["N", 0.3333, 0.5, 0.4811], ["N", 0.5, 0.8333, 0.4811], ["N", 0.5, 0.3333, 0.4811], ["N", 0.6667, 0.6667, 0.4811], ["N", 0.8333, 1.0, 0.4811], ["N", 0.6667, 0.1667, 0.4811], ["N", 0.8333, 0.5, 0.4811], ["N", 0.0, 0.8333, 0.4811], ["N", 1.0, 0.3333, 0.4811], ["Ga", 0.1667, 0.6667, 0.4388], ["Ga", 0.3333, 1.0, 0.4388], ["Ga", 0.1667, 0.1667, 0.4388], ["Ga", 0.3333, 0.5, 0.4388], ["Ga", 0.5, 0.8333, 0.4388], ["Ga", 0.5, 0.3333, 0.4388], ["Ga", 0.6667, 0.6667, 0.4388], ["Ga", 0.8333, 1.0, 0.4388], ["Ga", 0.6667, 0.1667, 0.4388], ["Ga", 0.8333, 0.5, 0.4388], ["Ga", 0.0, 0.8333, 0.4388], ["Ga", 1.0, 0.3333, 0.4388], ["N", 0.0, 0.5, 0.4249], ["N", 0.1667, 0.8333, 0.4249], ["N", 0.0, 0.0, 0.4249], ["N", 0.1667, 0.3333, 0.4249], ["N", 0.3333, 0.6667, 0.4249], ["N", 0.3333, 0.1667, 0.4249], ["N", 0.5, 0.5, 0.4249], ["N", 0.6667, 0.8333, 0.4249], ["N", 0.5, 0.0, 0.4249], ["N", 0.6667, 0.3333, 0.4249], ["N", 0.8333, 0.6667, 0.4249], ["N", 0.8333, 0.1667, 0.4249], ["Ga", 0.0, 0.5, 0.3825], ["Ga", 0.1667, 0.8333, 0.3825], ["Ga", 0.0, 0.0, 0.3825], ["Ga", 0.1667, 0.3333, 0.3825], ["Ga", 0.3333, 0.6667, 0.3825], ["Ga", 0.3333, 0.1667, 0.3825], ["Ga", 0.5, 0.5, 0.3825], ["Ga", 0.6667, 0.8333, 0.3825], ["Ga", 0.5, 0.0, 0.3825], ["Ga", 0.6667, 0.3333, 0.3825], ["Ga", 0.8333, 0.6667, 0.3825], ["Ga", 0.8333, 0.1667, 0.3825], ["N", 0.1667, 0.6667, 0.3687], ["N", 0.3333, 1.0, 0.3687], ["N", 0.1667, 0.1667, 0.3687], ["N", 0.3333, 0.5, 0.3687], ["N", 0.5, 0.8333, 0.3687], ["N", 0.5, 0.3333, 0.3687], ["N", 0.6667, 0.6667, 0.3687], ["N", 0.8333, 1.0, 0.3687], ["N", 0.6667, 0.1667, 0.3687], ["N", 0.8333, 0.5, 0.3687], ["N", 0.0, 0.8333, 0.3687], ["N", 1.0, 0.3333, 0.3687], ["H", 0.3333, 1.0, 0.3466], ["H", 0.1667, 0.1667, 0.3466], ["H", 0.3333, 0.5, 0.3466], ["H", 0.5, 0.8333, 0.3466], ["H", 0.6667, 0.6667, 0.3466], ["H", 0.6667, 0.1667, 0.3466], ["H", 0.8333, 0.5, 0.3466], ["H", 0.0, 0.8333, 0.3466], ["H", 1.0, 0.3333, 0.3466], ["Ga", 0.0019, 0.4936, 0.998], ["Ga", 0.1624, 0.829, 0.0017], ["Ga", 0.9917, 0.9877, 0.0011], ["Ga", 0.1597, 0.3226, 0.0008], ["Ga", 0.3346, 0.6622, 0.0008], ["Ga", 0.3293, 0.1646, 0.0013], ["Ga", 0.4959, 0.496, 0.9986], ["Ga", 0.6631, 0.83, 0.001], ["Ga", 0.4913, 0.9923, 0.0], ["Ga", 0.6613, 0.3259, 0.0004], ["Ga", 0.8295, 0.6547, 0.9982], ["Ga", 0.8278, 0.1623, 0.001], ["N", 0.1653, 0.6617, 0.0133], ["N", 0.3285, 0.9971, 0.0146], ["N", 0.1585, 0.1556, 0.0148], ["N", 0.3289, 0.491, 0.0138], ["N", 0.498, 0.8307, 0.0147], ["N", 0.4983, 0.3321, 0.0139], ["N", 0.6654, 0.6613, 0.0126], ["N", 0.8299, 0.9963, 0.0142], ["N", 0.6595, 0.1595, 0.014], ["N", 0.8328, 0.4918, 0.0127], ["N", 0.9913, 0.8215, 0.0142], ["N", 0.9953, 0.3279, 0.0144], ["Ga", 0.1663, 0.6654, 0.0558], ["Ga", 0.3331, 0.0, 0.0565], ["Ga", 0.1656, 0.1653, 0.0565], ["Ga", 0.3331, 0.4986, 0.056], ["Ga", 0.4998, 0.8335, 0.0565], ["Ga", 0.5, 0.3339, 0.0561], ["Ga", 0.6669, 0.6656, 0.0555], ["Ga", 0.8331, 0.9999, 0.0564], ["Ga", 0.6655, 0.1657, 0.0561], ["Ga", 0.8339, 0.4993, 0.0554], ["Ga", 0.9984, 0.8315, 0.0563], ["Ga", 0.9995, 0.3332, 0.0562], ["N", 0.0, 0.5, 0.0701], ["N", 0.1667, 0.8333, 0.0701], ["N", 0.0, 0.0, 0.0701], ["N", 0.1667, 0.3333, 0.0701], ["N", 0.3333, 0.6667, 0.0701], ["N", 0.3333, 0.1667, 0.0701], ["N", 0.5, 0.5, 0.0701], ["N", 0.6667, 0.8333, 0.0701], ["N", 0.5, 0.0, 0.0701], ["N", 0.6667, 0.3333, 0.0701], ["N", 0.8333, 0.6667, 0.0701], ["N", 0.8333, 0.1667, 0.0701], ["Ga", 0.0, 0.5, 0.1125], ["Ga", 0.1667, 0.8333, 0.1125], ["Ga", 0.0, 0.0, 0.1125], ["Ga", 0.1667, 0.3333, 0.1125], ["Ga", 0.3333, 0.6667, 0.1125], ["Ga", 0.3333, 0.1667, 0.1125], ["Ga", 0.5, 0.5, 0.1125], ["Ga", 0.6667, 0.8333, 0.1125], ["Ga", 0.5, 0.0, 0.1125], ["Ga", 0.6667, 0.3333, 0.1125], ["Ga", 0.8333, 0.6667, 0.1125], ["Ga", 0.8333, 0.1667, 0.1125], ["N", 0.1667, 0.6667, 0.1263], ["N", 0.3333, 1.0, 0.1263], ["N", 0.1667, 0.1667, 0.1263], ["N", 0.3333, 0.5, 0.1263], ["N", 0.5, 0.8333, 0.1263], ["N", 0.5, 0.3333, 0.1263], ["N", 0.6667, 0.6667, 0.1263], ["N", 0.8333, 1.0, 0.1263], ["N", 0.6667, 0.1667, 0.1263], ["N", 0.8333, 0.5, 0.1263], ["N", 0.0, 0.8333, 0.1263], ["N", 1.0, 0.3333, 0.1263], ["Ga", 0.1667, 0.6667, 0.1687], ["Ga", 0.3333, 1.0, 0.1687], ["Ga", 0.1667, 0.1667, 0.1687], ["Ga", 0.3333, 0.5, 0.1687], ["Ga", 0.5, 0.8333, 0.1687], ["Ga", 0.5, 0.3333, 0.1687], ["Ga", 0.6667, 0.6667, 0.1687], ["Ga", 0.8333, 1.0, 0.1687], ["Ga", 0.6667, 0.1667, 0.1687], ["Ga", 0.8333, 0.5, 0.1687], ["Ga", 0.0, 0.8333, 0.1687], ["Ga", 1.0, 0.3333, 0.1687], ["N", 0.0, 0.5, 0.1825], ["N", 0.1667, 0.8333, 0.1825], ["N", 0.0, 0.0, 0.1825], ["N", 0.1667, 0.3333, 0.1825], ["N", 0.3333, 0.6667, 0.1825], ["N", 0.3333, 0.1667, 0.1825], ["N", 0.5, 0.5, 0.1825], ["N", 0.6667, 0.8333, 0.1825], ["N", 0.5, 0.0, 0.1825], ["N", 0.6667, 0.3333, 0.1825], ["N", 0.8333, 0.6667, 0.1825], ["N", 0.8333, 0.1667, 0.1825], ["Ga", 0.0, 0.5, 0.2249], ["Ga", 0.1667, 0.8333, 0.2249], ["Ga", 0.0, 0.0, 0.2249], ["Ga", 0.1667, 0.3333, 0.2249], ["Ga", 0.3333, 0.6667, 0.2249], ["Ga", 0.3333, 0.1667, 0.2249], ["Ga", 0.5, 0.5, 0.2249], ["Ga", 0.6667, 0.8333, 0.2249], ["Ga", 0.5, 0.0, 0.2249], ["Ga", 0.6667, 0.3333, 0.2249], ["Ga", 0.8333, 0.6667, 0.2249], ["Ga", 0.8333, 0.1667, 0.2249], ["N", 0.1667, 0.6667, 0.2388], ["N", 0.3333, 1.0, 0.2388], ["N", 0.1667, 0.1667, 0.2388], ["N", 0.3333, 0.5, 0.2388], ["N", 0.5, 0.8333, 0.2388], ["N", 0.5, 0.3333, 0.2388], ["N", 0.6667, 0.6667, 0.2388], ["N", 0.8333, 1.0, 0.2388], ["N", 0.6667, 0.1667, 0.2388], ["N", 0.8333, 0.5, 0.2388], ["N", 0.0, 0.8333, 0.2388], ["N", 1.0, 0.3333, 0.2388], ["H", 0.3333, 1.0, 0.2609], ["H", 0.1667, 0.1667, 0.2609], ["H", 0.3333, 0.5, 0.2609], ["H", 0.5, 0.8333, 0.2609], ["H", 0.6667, 0.6667, 0.2609], ["H", 0.6667, 0.1667, 0.2609], ["H", 0.8333, 0.5, 0.2609], ["H", 0.0, 0.8333, 0.2609], ["H", 1.0, 0.3333, 0.2609], ["O", 0.6607, 0.9463, 0.8102], ["O", 0.3437, 0.0029, 0.6861], ["O", 0.7112, 0.3401, 0.8558], ["O", 0.665, 0.8352, 0.9611], ["Ga", 0.489, 0.87, 0.8305], ["Ga", 0.0838, 0.8254, 0.8125], ["Ga", 0.8017, 0.9894, 0.9396], ["O", 0.7994, 0.4799, 0.7997], ["Ga", 0.869, 0.7319, 0.7098], ["Ga", 0.1782, 0.0306, 0.6768], ["Ga", 0.8444, 0.5203, 0.8377], ["O", 0.9865, 0.4633, 0.7513], ["Ga", 0.4549, 0.0073, 0.7241], ["Ga", 0.4296, 0.6981, 0.727], ["Ga", 0.3944, 0.9844, 0.7825], ["O", 0.4931, 0.0043, 0.8523], ["O", 0.847, 0.9022, 0.866], ["Ga", 0.2763, 0.1224, 0.8888], ["O", 0.6466, 0.3184, 0.96], ["O", 0.2537, 0.1922, 0.7008], ["Ga", 0.9986, 0.0318, 0.8442], ["O", 0.1777, 0.3753, 0.7085], ["O", 0.4313, 0.5936, 0.696], ["Ga", 0.5106, 0.6945, 0.6638], ["Ga", 0.0994, 0.4987, 0.7172], ["Ga", 0.9809, 0.298, 0.9395], ["Sc", 0.6584, 0.2703, 0.7764], ["O", 0.5064, 0.1595, 0.8031], ["O", 0.1213, 0.2814, 0.9623], ["O", 0.7939, 0.1253, 0.8615], ["Ga", 0.9897, 0.0531, 0.7809], ["O", 0.1034, 0.4078, 0.9088], ["O", 0.8085, 0.3276, 0.9153], ["Ga", 0.1322, 0.1377, 0.9411], ["O", 0.1535, 0.839, 0.9622], ["O", 0.9795, 0.1067, 0.7024], ["Ga", 0.1454, 0.5092, 0.841], ["O", 0.1576, 0.9979, 0.9212], ["O", 0.2628, 0.9701, 0.8098], ["O", 0.2881, 0.9123, 0.7482], ["Ga", 0.0303, 0.2618, 0.6787], ["Ga", 0.7957, 0.1228, 0.8211], ["O", 0.7168, 0.5732, 0.8598], ["O", 0.558, 0.0153, 0.76], ["Ga", 0.81, 0.9668, 0.7172], ["Ga", 0.8154, 0.3372, 0.667], ["O", 0.106, 0.0394, 0.7527], ["Ga", 0.591, 0.3886, 0.8722], ["O", 0.254, 0.6105, 0.7438], ["O", 0.8097, 0.1542, 0.9606], ["O", 0.0243, 0.4776, 0.9582], ["O", 0.362, 0.1949, 0.648], ["O", 0.9674, 0.1263, 0.9213], ["Ga", 0.7701, 0.4643, 0.9354], ["O", 0.6919, 0.0219, 0.7033], ["O", 0.7237, 0.4353, 0.7479], ["O", 0.9353, 0.7298, 0.7463], ["O", 0.834, 0.5651, 0.6917], ["O", 0.6717, 0.3593, 0.6442], ["Ga", 0.68, 0.5207, 0.6638], ["Ga", 0.8982, 0.5653, 0.7657], ["Ga", 0.3988, 0.0871, 0.8383], ["O", 0.0577, 0.0169, 0.6485], ["Ga", 0.1854, 0.3265, 0.8872], ["O", 0.3601, 0.7108, 0.6482], ["O", 0.6479, 0.2342, 0.6895], ["O", 0.9615, 0.489, 0.645], ["O", 0.4684, 0.9959, 0.9605], ["O", 0.4356, 0.1213, 0.9157], ["O", 0.0742, 0.2417, 0.7639], ["O", 0.8379, 0.6669, 0.6447], ["O", 0.6742, 0.0054, 0.9134], ["Ga", 0.0048, 0.3481, 0.7781], ["O", 0.6092, 0.4246, 0.9122], ["O", 0.2517, 0.6877, 0.8575], ["Ga", 0.3846, 0.6471, 0.8739], ["O", 0.5074, 0.5053, 0.9578], ["O", 0.2291, 0.9708, 0.8649], ["O", 0.3773, 0.8048, 0.7977], ["O", 0.2916, 0.2799, 0.9127], ["O", 0.5437, 0.416, 0.6919], ["Ga", 0.9956, 0.6496, 0.6659], ["Sc", 0.3446, 0.3838, 0.6817], ["Ga", 0.6385, 0.9087, 0.7706], ["O", 0.6913, 0.7659, 0.9096], ["Ga", 0.6146, 0.3415, 0.7175], ["O", 0.7513, 0.7925, 0.7024], ["O", 0.1435, 0.4918, 0.8018], ["O", 0.9498, 0.7314, 0.9032], ["Ga", 0.4916, 0.1595, 0.6651], ["O", 0.1565, 0.8033, 0.648], ["O", 0.5027, 0.1862, 0.7389], ["Ga", 0.8288, 0.2972, 0.8758], ["O", 0.5471, 0.7871, 0.859], ["O", 0.4269, 0.8405, 0.7046], ["O", 0.9997, 0.7035, 0.8434], ["Sc", 0.6157, 0.1358, 0.9329], ["O", 0.0617, 0.8713, 0.7005], ["O", 0.8237, 0.982, 0.7581], ["Ga", 0.3064, 0.9531, 0.9363], ["O", 0.1294, 0.6507, 0.6931], ["Ga", 0.1309, 0.1959, 0.729], ["Ga", 0.5389, 0.6765, 0.9382], ["Sc", 0.2167, 0.6016, 0.9328], ["O", 0.9459, 0.3562, 0.6941], ["O", 0.8335, 0.1813, 0.6487], ["O", 0.173, 0.3354, 0.6506], ["Ga", 0.4524, 0.3303, 0.9378], ["O", 0.364, 0.663, 0.9621], ["O", 0.9688, 0.1379, 0.8166], ["O", 0.4208, 0.2428, 0.8613], ["O", 0.5532, 0.739, 0.7551], ["O", 0.8509, 0.6354, 0.9571], ["Ga", 0.6769, 0.0175, 0.6652], ["O", 0.6575, 0.8542, 0.6475], ["O", 0.5349, 0.0334, 0.6458], ["Sc", 0.1403, 0.7784, 0.8775], ["O", 0.9962, 0.9301, 0.8108], ["O", 0.9686, 0.4411, 0.8542], ["O", 0.1323, 0.1569, 0.8692], ["Ga", 0.7019, 0.9328, 0.8796], ["O", 0.0793, 0.7014, 0.7849], ["O", 0.3915, 0.6113, 0.9115], ["O", 0.5226, 0.5407, 0.6465], ["O", 0.3186, 0.191, 0.9623], ["O", 0.8219, 0.2454, 0.7919], ["O", 0.2424, 0.7815, 0.915], ["Ga", 0.9996, 0.8176, 0.9398], ["Ga", 0.2214, 0.6596, 0.7796], ["Ga", 0.2903, 0.8007, 0.6759], ["O", 0.2723, 0.4629, 0.8586], ["Ga", 0.7985, 0.7289, 0.8836], ["Ga", 0.1157, 0.887, 0.7399], ["O", 0.9676, 0.9561, 0.9604]]}, "definitions": "The barrier for holes is the channel's valence edge less the insulator's, and that for electrons is the insulator's conduction edge less the channel's. By our own rule, the glass's valence edge passes over one filled level for every 20 anions, which in oxides usually puts it 0.2 to 0.7 eV under the highest, and with nitrogen can put it further. Its conduction edge passes over up to as many empty levels that are spread over fewer than ten atoms.", "run_times": ["r²SCAN and HSE06 on the channel's crystal (4 atoms): 11 s on 16 vCPUs (Intel Xeon).", "melt, quench and vibrations of the glass with PET-MAD, 6 runs (125 atoms): 2,678 to 3,683 s each on 4 vCPUs (AMD EPYC).", "r²SCAN relaxation of the glass in the DFT code, 6 runs (125 atoms): 161 to 437 s each on 16 vCPUs (AMD EPYC, Intel Xeon).", "levels of the glass in the DFT code, once with HSE06 and twice with dielectric-dependent PBE0, 6 runs (125 atoms): 468 to 979 s each on 16 vCPUs (AMD EPYC, Intel Xeon).", "melt and quench of the insulator on the channel with PET-MAD, 10 runs (302 atoms): 877 to 12,246 s each on 16 vCPUs (AMD EPYC, Intel Xeon).", "r²SCAN relaxation of the stack in the DFT code, 10 runs (392 atoms): 328 to 1,201 s each on 16 vCPUs (AMD EPYC, Intel Xeon)."]}